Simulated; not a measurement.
{"formula": "RbB5O6(OH)4·2H2O", "space_group": "Aea2", "property": "effective masses", "method": {"name": "r²SCAN+rVV10 without spin–orbit coupling or phonons, as the bare bands' conductivity masses, averaged over each edge's carriers at 300 K", "program": "The DFT code and BoltzTraP2 26.3.1", "known_error": "We have no test on bands as narrow as its holes', whose masses depend strongly on the functional, and whose real carriers often hop as small polarons, while in our tests the electrons' masses of 12 semiconductors were 8% off HSE06's."}, "notes": ["The layers lie in the ac plane.", "A carrier's mass is the harmonic mean over directions.", "The distance to the next band is the least at one k-point, among the states within 0.1 eV of the edge.", "A density-of-states mass gives the effective density of states at 300 K, and can lie under the conductivity mass where a band isn't parabolic.", "The remaining notes are on the crystal's structure and ground state.", "The gap in r²SCAN+rVV10 is typically 20 to 30% too narrow, by our tests."], "values": {"electron_mass_mₑ": 0.59, "electron_masses_by_direction_mₑ": {"along b": 0.56, "along c": 0.58, "along a": 0.65}, "electron_mass_within_layers_mₑ": 0.61, "electron_density_of_states_mass_mₑ": 0.59, "effective_density_of_conduction_states_at_300_K_per_cm3": 1.1e+19, "conduction_bottom_at": "Γ", "distance_to_the_next_conduction_band_eV": 0.85, "hole_mass_mₑ": 18, "hole_masses_by_direction_mₑ": {"along a": 15, "along b": 20, "along c": 20}, "hole_mass_within_layers_mₑ": 17, "hole_density_of_states_mass_mₑ": 10, "effective_density_of_valence_states_at_300_K_per_cm3": 8.5e+20, "valence_top_at": "Γ", "distance_to_the_next_valence_band_eV": 0.0}, "structure": {"cell": {"a": 11.217, "b": 10.896, "c": 9.091}, "sites": [["Rb", "4a", 0, 0, -0.0015], ["H", "8b", -0.0052, 0.2405, 0.2633], ["H", "8b", 0.016, 0.1454, 0.6573], ["H", "8b", 0.1689, 0.3282, 0.2289], ["H", "8b", 0.2566, 0.1843, 0.1458], ["B", "4a", 0, 0, 0.4051], ["B", "8b", 0.1866, 0.4048, 0.8112], ["B", "8b", 0.2014, 0.0543, 0.5013], ["O", "8b", 0.0233, 0.3241, 0.2464], ["O", "8b", 0.0657, 0.4134, 0.8104], ["O", "8b", 0.0813, 0.0707, 0.5002], ["O", "8b", 0.223, 0.1139, 0.0933], ["O", "8b", 0.2425, 0.3262, 0.7174], ["O", "8b", 0.2445, 0.4727, 0.4062]], "relaxed_in": "r²SCAN+rVV10", "starting_structure": "a measured one from the Crystallography Open Database"}, "ground_state": {"method": "r²SCAN+rVV10", "program": "dft", "energy_above_hull_meV_per_atom": 6, "magnetic_order": "none"}, "run_times": {"this_property": ["r²SCAN+rVV10 single point with band energies, 6 runs (52 atoms, 18 k-points): from 19 s (bands at 24 k-points) to 1.9 min (bands at 320 k-points) on 16 vCPUs (AMD EPYC), summing to 6.0 min.", "BoltzTraP2, band interpolation and Boltzmann transport (52 atoms, 9 bands, 208 irreducible k-points): 11 s on 4 vCPUs (AMD EPYC).", "Together these used 96 vCPU-minutes."]}}